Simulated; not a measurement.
{"formula": "Ba2Y2CuPtO8", "space_group": "Pnma", "property": "lattice thermal conductivity", "of": {"temperature_K": 600}, "method": {"name": "the phonons' Boltzmann equation with three-phonon, four-phonon and isotope scattering but none by spins, and wave-like tunnelling between branches, on forces from r²SCAN", "program": "The DFT code, phono3py 4.13 and FourPhonon 1.3, with our own scripts for the force constants", "known_error": "Our test against measurement left out runs that failed such a check."}, "notes": ["An element's sites are numbered in the order in which the structure lists them.", "Wavevectors q are in the reciprocal axes of the conventional cell.", "The values leave out spin–orbit coupling.", "The remaining notes are on the crystal's structure and ground state.", "r²SCAN can choose the wrong magnetic order, or give one to a crystal that really has none."], "caution": "Some of these results are doubtful; see the notes after them.", "structure": {"cell": {"a": 13.211, "b": 5.681, "c": 10.332}, "sites": [["Ba", "4c", 0.0767, 0.25, 0.0902], ["Ba", "4c", 0.293, 0.25, 0.8118], ["Y", "4c", 0.0834, 0.25, 0.4847], ["Y", "4c", 0.3576, 0.25, 0.187], ["Cu", "4c", 0.0397, 0.25, 0.7668], ["Pt", "4c", 0.3066, 0.25, 0.4663], ["O", "4c", 0.2045, 0.25, 0.3138], ["O", "4c", 0.4118, 0.25, 0.6077], ["O", "8d", 0.0074, 0.0083, 0.6371], ["O", "8d", 0.1134, 0.5061, 0.8617], ["O", "8d", 0.2182, 0.0098, 0.5556]], "relaxed_in": "r²SCAN", "starting_structure": "a measured one from the Crystallography Open Database"}, "values": {"conductivity_W_per_m_K": null}, "ground_state": {"method": "r²SCAN", "program": "dft", "energy_above_hull_meV_per_atom": 0, "magnetic_order": "antiferromagnetic", "kind_of_order_is_decided_in_this_method": false}, "notes_on_the_results": {"notes": ["The conductivity isn't settled, since the mesh of phonons is too coarse for it.", "The solution itself came to 1.69 W/(m K), as a mean over directions. That and the figures below may be far off, and count as no values. The force constants were fitted to the forces in 18 randomly displaced supercells, with Born charges found by perturbation theory with PBEsol+U, on the crystal as relaxed in that, with a U of 7 eV on Cu.", "By direction, the solution came to 1.61 W/(m K) along a, 2.10 along b and 1.35 along c.", "The forces are those of the antiferromagnetic state that was calculated, at 0 K. Its spins then have less symmetry than the crystal, so the fit averages the force constants over their domains, and misses the harmonic forces by 0.3%. Heat that the spins carry is left out, and so is their scattering of phonons. That scattering would lower the lattice's part, above all where the spins are disordered. In our test at 300 K, MnF₂, MnO and MnTe, and NiO and Fe₂O₃ with a U, came out at 0.7 to 1.4 times their measured conductivities, but Cr₂O₃ at 3.4 times.", "The heat capacity is 2.84 MJ/(m³ K). In displacements as large as classical thermal motion's, the cubic forces are 24% of the harmonic ones. The strongest bonds set that figure, which says little of a loosely held atom. Over all the modes, most of which carry little heat, the phonons' widths are on average 5.5% of their frequencies. Four-phonon collisions make 10% of the scattering of those that carry the heat.", "Half of the heat is carried by phonons below 49 cm⁻¹, and nine tenths below 155, in a spectrum that reaches 678. Half is carried by free paths of over 18 nm, in modes that hold 0.44% of the heat capacity. Half is carried by phonons that are faster than 2.6 km/s, and half by those that live longer than 6.5 ps. These medians follow whichever modes still carry the heat, so more scattering can raise them.", "By frequency, in steps of 50 cm⁻¹ from zero, the shares of the heat are 58, 27, 5, 2, 1, 1 and 1%, with 5% above 350. By branch, counted from the lowest at each wavevector, the first 6 carry 25, 24, 18, 3, 7 and 1%, and the other 162 together 22%.", "These are the 8 modes with the largest shares of the heat on this mesh of 63 wavevectors, each with its number of equivalent wavevectors, its frequency, speed and lifetime, and their joint share: branch 3 at q = (1/3, 0, 0), ×2, 44 cm⁻¹, 4.9 km/s, 15 ps, 9.4%; branch 3 at q = (0, 1/7, 0), ×2, 49 cm⁻¹, 5.3 km/s, 7.8 ps, 5.2%; branch 1 at q = (1/3, 0, 1/3), ×4, 38 cm⁻¹, 2.6 km/s, 12 ps, 4.6%; branch 1 at q = (1/3, 1/7, 1/3), ×8, 44 cm⁻¹, 2.5 km/s, 7.4 ps, 4.3%; branch 5 at q = (1/3, 1/7, 0), ×4, 62 cm⁻¹, 4.4 km/s, 4.8 ps, 4.2%; branch 2 at q = (1/3, 1/7, 0), ×4, 37 cm⁻¹, 2.9 km/s, 9.2 ps, 3.5%; branch 2 at q = (0, 1/7, 1/3), ×4, 44 cm⁻¹, 2.9 km/s, 7.1 ps, 3.2%; branch 2 at q = (1/3, 0, 0), ×2, 25 cm⁻¹, 3.0 km/s, 14 ps, 3.1%. The modes nearest Γ also stand for the longer waves that the mesh misses, so their shares, and those of the lowest frequencies, depend on the mesh.", "It would be 8% higher without four-phonon scattering, 1% higher with one isotope of each element, and the same by relaxation times. Tunnelling between modes gives 33% of it, or 0.56 W/(m K), which is left out of the shares of the heat above. Our own correction for the longest sound waves, which phono3py's mesh samples poorly, gives 15% of the conductivity. In grains of 100 nm, whose walls scatter every phonon, it is 1.46 W/(m K), or 86% as much. That includes 0.56 W/(m K) of tunnelling, which was calculated again with the walls' scattering added to the modes' widths. Of the heat in those grains, tunnelling aside, half is carried below 49 cm⁻¹ and nine tenths below 219, and the lowest three branches carry 61%. With tunnelling, the conductivity within such a grain is 1.30 W/(m K) along a, 1.87 along b and 1.20 along c. Tunnelling isn't calculated again for the mean values without four-phonon scattering and with one isotope of each element, but is held at 0.56 W/(m K).", "By the fitted force constants, the lowest optical mode at Γ is 62 cm⁻¹, moving the atoms mostly along c, with 59% of its kinetic energy on Ba (38% on Ba2 and 22% on Ba1), 19% on Pt and 10% on O; and the lowest mode of the waves that double the cell, at q = (1/2, 0, 0), is 35 cm⁻¹, moving the atoms mostly along b, with 37% of its kinetic energy on Ba (20% on Ba1 and 18% on Ba2), 23% on Pt, 19% on Y (10% on Y2) and 15% on O. Under 40 cm⁻¹ the fit can be off by tens of cm⁻¹, and can hide a weak instability. A mode can be low because its atoms are heavy, so these shares needn't show which atom is held most loosely.", "At 600 K its phonons are strongly damped. Heat then also shifts their frequencies, which is left out, and can change the value by a third or more.", "A separate calculation of its harmonic spectrum, by frozen waves, found no imaginary mode at its own wavevectors.", "The remaining notes are on the crystal's structure and ground state.", "The magnetic order is undecided, since the lowest states are too close to rank with confidence.", "Without a U, the gap in r²SCAN of a compound with moments on an open d shell can be several times too narrow."]}, "run_times": {"this_property": ["Drawing of randomly displaced supercells: 17 s on 4 vCPUs (AMD EPYC).", "r²SCAN single point, 18 runs (1 k-point, spin-polarised): from 2.4 min (336 atoms) to 15 min (560 atoms) on 16 vCPUs, summing to 2.2 h.", "r²SCAN single point, 4 runs (spin-polarised): from 8.9 min (336 atoms, 2×2×2 k-mesh) to 18 min (560 atoms, 4 k-points) on 32 vCPUs (Intel Xeon), summing to 46 min.", "PBEsol+U single point, 4 runs (112 atoms, spin-polarised): from 74 s (8 k-points) to 3.1 min (40 k-points) on 16 vCPUs (Intel Xeon), summing to 8.4 min.", "PBEsol+U search for the lowest filling of the orbitals (112 atoms, 3 k-points, spin-polarised, light settings): 3.7 min on 16 vCPUs (Intel Xeon).", "PBEsol+U relaxation (112 atoms, 16 k-points, spin-polarised, 5 steps): 2.6 min on 16 vCPUs (Intel Xeon).", "PBEsol+U single point with band energies, 2 runs (112 atoms, 40 k-points, spin-polarised): 3.8 min (bands at 20 k-points) and 8.6 min (bands at 67 k-points) on 16 vCPUs (Intel Xeon).", "PBEsol+U DFPT permittivity and Born charges with their ground state (112 atoms, 40 k-points, further k-points of its own for the field's response, spin-polarised): 39 min on 16 vCPUs (Intel Xeon).", "phono3py and FourPhonon, phonon Boltzmann transport with three-phonon scattering and randomly sampled four-phonon processes, after a fit of force constants to given forces (56 atoms, 63 three-phonon q-points): 13 min on 16 vCPUs (AMD EPYC).", "Together these used 81 vCPU-hours."]}}